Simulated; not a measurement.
{"formula": "Ca4IrCu", "space_group": "C2/c", "property": "optical response and colour of a metal", "method": {"name": "r²SCAN", "program": "dft", "known_error": "In our tests on 21 metals, its reflectance near 633 nm missed the measured one by 4 percentage points in the median, but by 19 to 28 in copper, TiN and AuAl₂, and in an earlier test by 38 in VN."}, "notes": ["The spectrum is that of independent particles, without local fields or spin–orbit coupling. The free electrons' damping isn't calculated, but taken as 0.1 eV. The transitions between bands are smeared by 0.1 eV, and their lifetimes, which would smooth peaks and dips, are left out.", "A reflectance is a flat surface's at normal incidence, and the colour is that of its mirror reflection in daylight. They and ε are means over polarisations. The film is free-standing and has that mean ε, and the sunlight is AM1.5G. The sphere is far smaller than the wavelength, and a value for a range is a mean over photon energy.", "The lowest plasmon is taken as the first energy at which ε₁ rises through zero with an ε₂ under 2, or under 5 if that zero is sharp. The strongest peak of energy loss can lie far higher. Over 8 eV ε₁ often grazes zero, so the plasmon can be many eV wide, and another zero could have counted. Its energy hasn't been tested against measurement."], "structure": {"cell": {"a": 9.246, "b": 13.509, "c": 6.401, "beta": 123.16}, "sites": [["Ca", "8f", 0.1208, 0.1712, 0.0928], ["Ca", "8f", 0.2064, 0.439, 0.2729], ["Ir", "4e", 0, 0.001, 0.25], ["Cu", "4e", 0, 0.6381, 0.25]], "relaxed_in": "r²SCAN", "starting_structure": "a calculated one from the Alexandria database"}, "values": {"unscreened_plasma_energy_of_free_electrons_eV": 2.68, "least_unscreened_plasma_energy_over_polarisations_eV": 2.42, "polarisation_of_plasmon_and_onset": "in the direction in which the crystal conducts best", "lowest_plasmon_eV": 10.18, "interband_onset_eV": null, "reflectance_percent": {"450 nm": 43, "550 nm": 55, "633 nm": 58, "650 nm": 59}, "permittivity_at_633_nm": {"ε1": -6.0, "ε2": 10}, "interband_ε2": {"0.5 eV": 63, "0.75 eV": 45, "1 eV": 34, "1.25 eV": 24, "1.5 eV": 17, "2 eV": 10, "3 eV": 5.9, "5 eV": 3.8}, "plasmonic_quality_−ε1/ε2_at_633_nm": 0.57, "colour_CIELAB": {"L*": 79, "a*": -1, "b*": 11, "C*": 11}, "sunlight_absorbed_by_an_opaque_piece_percent": 40, "daylight_through_a_10_nm_film_percent": 43, "width_of_hyperbolic_range_eV": 0.0, "absorption_of_a_small_sphere_in_water_um2_per_um3": {"400 to 700 nm": 34, "700 to 1350 nm": 6.6}, "mean_interband_ε2_from_800_to_2500_nm": 35}, "ground_state": {"method": "r²SCAN", "program": "dft", "energy_above_hull_meV_per_atom": 39, "magnetic_order": "none"}, "notes_on_the_results": {"notes": ["The free electrons' plasma energy is 2.68 eV (3.1 nearly perpendicular to the ab plane, 2.5 at 9° from a and 2.4 along b). The plasmon is given for light polarised in the direction in which the crystal conducts best. With the transitions between bands, the lowest plasmon lies at 10.18 eV, where that polarisation's ε₁ rises through zero and ε₂, with the free electrons' part, is 0.62.", "For light polarised in the direction in which the crystal conducts best, the ε₂ of the transitions between bands is already over 1 at 0.3 eV, the lowest energy that is looked at, so no onset is given. A clear window, in which it stays under 1 just above the plasmon, is looked for only where the plasmon lies under 5 eV.", "At 633 nm, depending on the polarisation, the reflectance runs from 56 to 62%, a contrast of 6 points.", "The absorption of a small sphere of it in water has no strong, clear peak between 0.5 and 5 eV, but rises to 109 μm² per μm³ by 5 eV. The sphere's plasmon needs ε₁ near −3.5 and a small ε₂.", "From 3.78 eV to 4.21 eV, ε₁ is negative for one polarisation and positive for another. But to count as hyperbolic it has to be larger in size than ε₂ in both, and no such range is 0.05 eV wide. Within that stretch it comes nearest at 3.88 eV, where ε is −1.9 + 3.5i at 3° from c and 0.34 + 5.3i along b."]}, "run_times": {"this_property": ["r²SCAN single point with independent-particle optics (12 atoms, 192 k-points, 48-point k-mesh for the optics, 220 bands, k·p interpolation between the k-points): 47 s on 16 vCPUs (AMD EPYC)."]}}